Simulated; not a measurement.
{"formula": "KNa3Al4Ge4O16", "space_group": "P2_1", "property": "relaxed structure and formation energy", "method": {"name": "r²SCAN", "program": "dft", "known_error": "On oxides and halides in our tests, it missed measured formation enthalpies by 0.07 eV per atom and volumes by 1% on average. Its competing phases and elements may have used any of our builds. Put on one zero, their energies agreed within 0.13 meV per atom in nine of ten, but about one magnetic run in fifty ended in another state."}, "notes": ["A learned potential took the relaxation's first steps, and DFT finished it. No distortion of lower symmetry was looked for, except any that an order of spins or orbitals brings, so the crystal may be unstable against one.", "The hull is built from a list of measured and predicted phases of these elements, in the same method. Most of those were relaxed by a learned potential and then loosely by DFT, which in a few left the potential's cell as it was.", "A label such as Na1 counts that element's sites, in the structure's order.", "Our list of phases has no other structure of this formula, so none was compared.", "The gap in r²SCAN is typically 20 to 30% too narrow, by our tests."], "values": {"formation_energy_eV_per_atom": -2.444, "energy_above_hull_meV_per_atom": 3, "cohesive_energy_eV_per_atom": 5.28, "band_gap_eV": 4.62, "gap_is_direct": true, "least_direct_gap_eV": 4.62, "density_g_per_cm3": 3.3, "volume_Å3_per_atom": 13.7, "magnetic_order": "none", "dimensions_of_bonding": 3, "is_polar": true, "nearest_neighbours_Å": {"Al–O": 1.74, "Ge–O": 1.74, "Na–O": 2.37, "K–O": 2.84}, "neighbours": {"K": "11 O at 2.84 to 3.53 Å, 3 Al (1 at 3.41, 1 at 3.43 and 1 at 3.51 Å) and 3 Ge (1 at 3.44, 1 at 3.45 and 1 at 3.53 Å) [2 more O at 3.79 to 3.81 Å]", "Na1": "7 O (5 at 2.42 to 2.45 and 2 at 3.03 to 3.05 Å), 1 Al at 3.05 Å and 1 Ge at 3.06 Å [1 more O at 3.45 Å]", "Na2": "8 O (5 at 2.37 to 2.46 and 3 at 3.04 to 3.15 Å) [1 more O at 3.68 Å]", "Na3": "7 O (5 at 2.37 to 2.58 and 2 at 3.07 to 3.08 Å) [1 more O at 3.46 Å]", "Al1, Al2, Al3 and Al4": "4 O at 1.74 to 1.76 Å [AlO₄ tetrahedron, angles 104 to 115°]", "Ge1, Ge2, Ge3 and Ge4": "4 O at 1.74 to 1.75 Å [GeO₄ tetrahedron, angles 105 to 115°]", "O1, O2, O3 and O11": "1 Ge at 1.74 to 1.75 Å, 1 Al at 1.75 to 1.76 Å (Ge–O–Al 134 to 140°), 1 Na at 2.39 to 2.45 Å and 1 K at 3.05 to 3.39 Å", "O4, O5, O12, O13 and O16": "1 Ge at 1.74 Å, 1 Al at 1.75 Å (Ge–O–Al 129 to 135°) and 2 Na (1 at 2.37 to 2.45 and 1 at 3.03 to 3.08 Å)", "O6 and O7": "1 Ge at 1.75 Å, 1 Al at 1.75 to 1.76 Å (Ge–O–Al 129 to 130°), 1 Na at 2.44 to 2.46 Å and 1 K at 2.93 to 2.96 Å", "O8 and O10": "1 Ge at 1.74 to 1.75 Å, 1 Al at 1.75 Å (Ge–O–Al 146°), 1 Na at 2.56 to 2.58 Å and 2 K (1 at 3.02 to 3.06 and 1 at 3.51 to 3.53 Å)", "O9": "1 Ge at 1.74 Å, 1 Al at 1.75 Å (Ge–O–Al 126°), 1 K at 2.84 Å and 1 Na at 3.04 Å", "O14 and O15": "1 Ge at 1.74 Å, 1 Al at 1.74 to 1.75 Å (Ge–O–Al 129 to 140°) and 1 Na at 2.37 to 2.41 Å"}, "shortest_distances_of_other_pairs_Å": {"Al–Ge": 3.11}, "lowest_mixture_of_other_formulas": [{"formula": "NaAlGeO4", "space_group": "P2_1/c", "share_of_atoms": 0.75, "formation_energy_eV_per_atom": -2.438, "structure_is_from": "the Materials Project"}, {"formula": "KAlGeO4", "space_group": "P6_3", "share_of_atoms": 0.25, "formation_energy_eV_per_atom": -2.477, "structure_is_from": "the Materials Project"}], "energy_above_that_mixture_meV_per_atom": 3}, "structure": {"cell": {"a": 9.999, "b": 8.589, "c": 10.191, "beta": 118.79}, "sites": [["K", "2a", 0.0157, -0.0009, 0.0093], ["Na", "2a", 0.0104, 0.5028, 0.4345], ["Na", "2a", 0.4294, 0.0009, 0.4536], ["Na", "2a", 0.4345, 0.5024, 0.0026], ["Al", "2a", 0.0898, 0.8146, 0.3452], ["Al", "2a", 0.2477, 0.8105, 0.9027], ["Al", "2a", 0.318, 0.3208, 0.2384], ["Al", "2a", 0.3517, 0.3121, 0.6639], ["Ge", "2a", 0.0893, 0.1901, 0.344], ["Ge", "2a", 0.2467, 0.1941, 0.901], ["Ge", "2a", 0.3182, 0.6828, 0.2402], ["Ge", "2a", 0.352, 0.693, 0.6654], ["O", "2a", 0.0204, 0.0029, 0.3437], ["O", "2a", 0.0539, 0.819, 0.7712], ["O", "2a", 0.0541, 0.1847, 0.7694], ["O", "2a", 0.1666, 0.2676, 0.5239], ["O", "2a", 0.1674, 0.7351, 0.525], ["O", "2a", 0.2242, 0.1743, 0.2821], ["O", "2a", 0.2244, 0.8303, 0.2817], ["O", "2a", 0.262, 0.3113, 0.0473], ["O", "2a", 0.2579, 0.5019, 0.2691], ["O", "2a", 0.2655, 0.6928, 0.0502], ["O", "2a", 0.3089, 0.0032, 0.957], ["O", "2a", 0.3615, 0.2837, 0.8384], ["O", "2a", 0.3622, 0.7197, 0.8395], ["O", "2a", 0.4026, 0.5031, 0.6494], ["O", "2a", 0.4838, 0.8129, 0.6487], ["O", "2a", 0.485, 0.1954, 0.6446]], "relaxed_in": "r²SCAN", "before_relaxation": {"source": "a measured one from the Crystallography Open Database", "space_group": "P2_1", "cell": {"a": 10.048, "b": 8.576, "c": 10.212, "beta": 119.03}, "sites": [["K", "2a", 0.0121, 0, 0.0077], ["Na", "2a", 0.0073, 0.5025, 0.4379], ["Na", "2a", 0.4362, 0.0021, 0.4533], ["Na", "2a", 0.439, 0.502, 0.0018], ["Al", "2a", 0.0901, 0.8154, 0.3414], ["Al", "2a", 0.2448, 0.812, 0.9032], ["Al", "2a", 0.319, 0.3189, 0.2369], ["Al", "2a", 0.3474, 0.3112, 0.6649], ["Ge", "2a", 0.0898, 0.1889, 0.3408], ["Ge", "2a", 0.2434, 0.1929, 0.9019], ["Ge", "2a", 0.3195, 0.6844, 0.2387], ["Ge", "2a", 0.3474, 0.6959, 0.6656], ["O", "2a", 0.0177, 0.0029, 0.3332], ["O", "2a", 0.0511, 0.8187, 0.7715], ["O", "2a", 0.0527, 0.1816, 0.7721], ["O", "2a", 0.1656, 0.2566, 0.521], ["O", "2a", 0.1674, 0.7432, 0.5265], ["O", "2a", 0.2228, 0.1765, 0.2791], ["O", "2a", 0.2252, 0.8284, 0.2799], ["O", "2a", 0.2616, 0.3132, 0.0469], ["O", "2a", 0.2659, 0.5039, 0.2708], ["O", "2a", 0.2663, 0.6944, 0.0494], ["O", "2a", 0.304, 0.0025, 0.9611], ["O", "2a", 0.3565, 0.2758, 0.8363], ["O", "2a", 0.3587, 0.7259, 0.8405], ["O", "2a", 0.39, 0.5057, 0.6502], ["O", "2a", 0.4846, 0.8066, 0.6492], ["O", "2a", 0.4863, 0.2026, 0.6473]]}}, "measured": ["Measured at an unlisted temperature: a = 10.048 Å, b = 8.576 Å, c = 10.212 Å and β = 119.03° (Hammond and Barbier, Acta Crystallographica B, 1998; COD 2105552). The relaxed volume is 0.3% smaller. In the measured cell, the relaxed fractional coordinates put every atom within 0.14 Å of its measured place."], "notes_on_the_results": {"notes": ["Through their 7 O, Na1 and Na3 each share edges with 2 Na, 2 Al and 2 Ge, and corners with 3 Al and 3 Ge. Through its 8 O, Na2 shares edges with 2 Na, 3 Al and 3 Ge, and corners with 2 Al and 2 Ge. Through their 4 O, Al1 to Al3 each share edges with 2 Na, and corners with 1 Na and 4 Ge. Through its 4 O, Al4 shares an edge with 1 Na, and corners with 5 Na and 4 Ge. Through their 4 O, Ge1 to Ge3 each share edges with 2 Na, and corners with 1 Na and 4 Al. Through its 4 O, Ge4 shares an edge with 1 Na, and corners with 5 Na and 4 Al. That count leaves out K.", "The formation energy is relative to bcc K, bcc Na, fcc Al, diamond Ge and O₂ molecules.", "The relaxed crystal is itself among the listed phases, one from the Materials Project, and the Materials Project or the COD lists a sample in its space group.", "No moments survive from a start with parallel spins.", "The band gap is direct, at Γ."]}, "run_times": {"relaxation_and_ground_state": ["The learned potential PET-MAD, first guess at the structure, which DFT may not use (56 atoms): 21 s on 4 vCPUs (Intel Xeon).", "r²SCAN single point, 2 runs (56 atoms): 22 s (16 k-points, spin-polarised) and 32 s (60 k-points) on 16 vCPUs (AMD EPYC).", "r²SCAN relaxation (56 atoms, 16 k-points, 4 steps): 21 s on 16 vCPUs (AMD EPYC).", "r²SCAN single point with band energies, 2 runs (56 atoms, 16 k-points): 25 s (bands at 11 k-points) and 58 s (bands at 59 k-points) on 16 vCPUs (AMD EPYC).", "Together these used 44 vCPU-minutes."]}}